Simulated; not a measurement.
{"formula": "PbNiOsO6", "space_group": "P312", "property": "band gap", "method": {"name": "HSE06, without phonons or spin–orbit coupling", "program": "dft", "known_error": "In our tests on 44 magnetic insulators of 3d metals, HSE06 missed the measured gap, mostly an edge of absorption, by 0.7 eV on average, and was usually too wide."}, "notes": ["The least direct gap is taken within one spin.", "Spin–orbit coupling, which is left out, may narrow or close this gap.", "In our tests on 186 insulators with lead, it took 0.3 eV off the gap in the median, and up to 1.4.", "HSE06 can hold up moments and open a false gap in a compound that is really a metal, as many with one d electron or a mixed valence are.", "HSE06 with spin–orbit coupling isn't set up here for magnets.", "The remaining notes are on the crystal's structure and ground state.", "r²SCAN+U can choose the wrong magnetic order, or give one to a crystal that really has none."], "caution": "The crystal's structure or ground state is in some doubt; see the notes after the results.", "values": {"band_gap_eV": 0.11, "gap_type": "between opposite spins", "valence_top_at": "A", "conduction_bottom_at": "L", "least_direct_gap_eV": 0.61, "least_direct_gap_at": "A", "band_gap_with_spin_orbit_eV": null, "sizes_of_the_largest_moments_within_atomic_spheres_μB": {"Ni": 1.67}}, "structure": {"cell": {"a": 5.206, "c": 5.011}, "sites": [["Pb", "1a", 0, 0, 0], ["Ni", "1d", "1/3", "2/3", 0.5], ["Os", "1f", "2/3", "1/3", 0.5], ["O", "6l", 0.3931, 0.0222, 0.7109]], "relaxed_in": "r²SCAN+U (U = 2.4 eV on Ni)", "starting_structure": "a calculated one from the Alexandria database"}, "ground_state": {"method": "r²SCAN+U", "program": "dft", "energy_above_hull_meV_per_atom": 34, "band_gap_eV": 0.0, "band_gap_with_spin_orbit_eV": 0.0, "magnetic_order": "ferromagnetic", "kind_of_order_is_decided_in_this_method": false}, "notes_on_the_results": {"notes": ["The valence top is in the minority spin, and the conduction bottom in the other.", "The remaining notes are on the crystal's structure and ground state.", "The magnetic order is undecided, since the lowest states are too close to rank with confidence.", "The crystal comes out as a metal with its U, which suits insulators: a U favours moments, and an order of charges or orbitals that would open a gap can be missed.", "Spin–orbit coupling takes the ground state's density of states at the Fermi level from 0.08 to 0.11 per eV per atom."]}, "run_times": {"this_property": ["HSE06 single point with band energies, 3 runs (9 atoms, 150 k-points, spin-polarised): from 86 s (bands at 4 k-points) to 1.9 min (bands at 3 k-points) on 16 vCPUs (Intel Xeon), summing to 4.8 min.", "PBEsol+U single point, 4 runs (9 atoms, 3×3×3 k-mesh, spin-polarised): 8 to 14 s each on 4 vCPUs (Intel Xeon), summing to 44 s.", "PBEsol+U search for the lowest filling of the orbitals (9 atoms, 3×3×3 k-mesh, spin-polarised, light settings): 58 s on 4 vCPUs (Intel Xeon).", "Together these used 84 vCPU-minutes."]}}